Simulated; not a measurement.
{"formula": "Ag4Bi2O5", "space_group": "Pnna", "property": "orbital make-up of the electronic states", "method": {"name": "r²SCAN, with Löwdin's projections of the states", "program": "our DFT code", "known_error": "In our tests on 61 crystals, our DFT code and VASP agreed within 0.05 eV on a centre and 1 point on a share nine times in ten, but another choice of orbitals often changes a share by 10 to 60% of itself, and typically moves a centre by 0.1 eV, or by 0.3 for an early metal's d and 0.7 for a metal's p."}, "notes": ["Our DFT code projects the states on free atoms' orbitals, made orthogonal by Löwdin's method, and our own script averages over energy, so counts and shares are approximate.", "A shell's centre is the mean energy of the middle 80% of its filled states, over all its element's atoms, and its marks are the means around their 10% and 90% points. Its count includes its share of the bonds, so a formally empty shell has one too.", "What a shell has below the lowest energy that is counted, as in the 2s bands of N, O and F, is left out, so its count can be short.", "Energies are from the valence-band top, and states are counted down to −12 eV, or −17 for Bi 6s. A shell may have gaps between its marks, so its centre is a mean and needn't be a level. Weight in a distant band can pull a mark far out, and the centre too.", "The shares of the highest filled and the lowest empty state are means over any states that are degenerate with them. Those within 0.3 eV can differ, since a flatter band nearby can outweigh that state.", "The rest of the states lies in shells that aren't named, such as most elements' outer s, or in no orbital, as between the atoms. Most metals' empty p shells aren't projected on, so their neighbours' counts and shares take in part of that weight.", "These states are calculated without spin–orbit coupling, which would split Bi 6p.", "The remaining notes are on the crystal's structure and ground state.", "r²SCAN puts Cu's and Ag's filled d levels too high, so such a compound's gap is typically 0.8 to 1.5 eV too narrow, and can close."], "structure": {"cell": {"a": 14.286, "b": 5.836, "c": 8.73}, "sites": [["Ag", "4c", 0.25, 0, 0.0632], ["Ag", "4d", 0.748, 0.25, 0.25], ["Ag", "8e", 0.0795, 0.511, 0.6427], ["Bi", "8e", 0.1114, 0.5039, 0.0845], ["O", "4c", 0.25, 0, 0.563], ["O", "8e", 0.0444, 0.0536, 0.6271], ["O", "8e", 0.115, 0.6359, 0.4185]], "relaxed_in": "r²SCAN", "starting_structure": "a measured one from the Crystallography Open Database"}, "values": {"filled_shells": {"Ag 4d": {"electrons_per_atom": 9.7, "centre_eV": -2.99, "lower_mark_eV": -4.7, "upper_mark_eV": -1.3}, "Bi 6s": {"electrons_per_atom": 1.6, "centre_eV": -8.84, "lower_mark_eV": -10.4, "upper_mark_eV": -2.1}, "Bi 6p": {"electrons_per_atom": 1.5, "centre_eV": -3.77, "lower_mark_eV": -5.6, "upper_mark_eV": -1.1}, "O 2p": {"electrons_per_atom": 5.0, "centre_eV": -3.12, "lower_mark_eV": -5.8, "upper_mark_eV": -0.8}}, "shares_within_0.3_eV_of_the_valence_band_top_percent": {"O 2p": 46, "Ag 4d": 43, "Bi 6p": 2, "Bi 6s": 1, "the rest": 9}, "shares_within_0.3_eV_of_the_conduction_band_bottom_percent": {"O 2p": 25, "Bi 6p": 24, "Ag 4d": 14, "Bi 6s": 1, "the rest": 36}, "shares_of_the_highest_filled_state_percent": {"O 2p": 50, "Ag 4d": 41, "Bi 6s": 1, "Bi 6p": 1, "the rest": 8}, "shares_of_the_lowest_empty_state_percent": {"Bi 6p": 28, "O 2p": 23, "Ag 4d": 13, "the rest": 35}}, "ground_state": {"method": "r²SCAN", "program": "our DFT code", "energy_above_hull_meV_per_atom": 6, "magnetic_order": "none"}, "run_times": {"this_property": ["Our DFT code, r²SCAN single point with density of states (44 atoms, 45 k-points, 280-point k-mesh for the density of states): 2.2 min on 16 vCPUs (AMD EPYC)."]}}